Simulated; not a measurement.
{"material": "amorphous Ti₀.₉Er₀.₁O₁.₉₅ on Si", "family": "amorphous insulators on silicon, germanium and other cubic channels", "design": {"channel": "Si", "host": "Ti", "guest": "Er", "share": 0.1, "nitrogen": 0}, "what": "one cell of amorphous Ti₀.₉Er₀.₁O₁.₉₅", "formula": "Er4Ti32O70", "method": "Quenched from the melt with the learned potential PET-MAD, which also gave the vibrations, and relaxed with its cell in r²SCAN (our DFT code). The gap with vibrations is from one snapshot, so its difference from the gap at rest is noisy. A gap is at Γ. It passes over one filled level for every 20 anions, and up to as many empty ones that are spread over fewer than ten atoms. The number of empty levels that are passed over is 0 in r²SCAN, 0 in HSE06, and in dielectric-dependent PBE0 0 at rest and 1 in the snapshot. So those four gaps may not all end on the same level. With no empty level passed over in each, and the same filled ones, the gaps would be 3.50, 4.71, 5.48 and 5.01 eV. Our DFT code is version 0.2.0, and VASP is version 6.6.1, in our patched build r10. PET-MAD gives forces in two ways, as the gradient of its energy and by a quicker direct prediction, which needn't agree with it. This cell was quenched with the gradient, and the glasses in the method's own check against measurements with the direct forces. The optical permittivity is from r²SCAN in VASP.", "check_against_measurements": {"summary": "This method failed its check, against internal photoemission from one group on 12 channels and photoemission from seven groups on silicon. Between channels, a change in the insulator's conduction edge over the channel's valence edge was 0.68 eV off (root mean square), where 0.5 was allowed and predicting no change gives 0.70. A change of insulator was 0.69 eV off for electrons, against 0.64, and 0.87 for holes, against 0.92. Without silica, both were about twice as far off as predicting no change. Against internal photoemission, the conduction edges of insulators other than silica lay 0.5 eV too low on silicon, on average, and 0.5 eV too high on germanium. Barriers for holes were 0.7 eV too high on average, and Al₂O₃'s and HfO₂'s on silicon 0.9 to 2.3 eV too high. Nine of the alloy channels weren't compared, SiGe among them. The channel's gap, which the barrier for electrons subtracts, is unchecked, as are the density, the permittivity and the bonds.", "properties": {}}, "known_limit": "Where our DFT code holds a lanthanide's 4f shell in the core, it uses pslibrary's PAW files with an added f projector. That projector was set by agreement with VASP, so a repeat in VASP isn't wholly independent.", "caveats": ["The learned potential treated Er as Y. DFT has Er with its 4f shell in the core, so the edges leave out any 4f levels.", "By our own rule, a cell is partly crystallised if its cations' strongest Bragg peak is over half a perfect crystal's. Glassy ones have 0.15 to 0.4 of it, and some lie between.", "The hybrid's gaps of these glasses can miss those of real films by about 2 eV either way. Silica's is 9.9 eV against a measured 8.9 (Afanas'ev and Stesmans, 2000)."], "quench_ps": 14.7, "partly_crystallised": false, "density_g_cm3": 3.582, "optical_permittivity_zz": 4.002, "gap_ev": {"r2scan": 3.505, "hse06": 4.712, "dielectric_dependent_pbe0": 5.478, "dielectric_dependent_pbe0_with_vibrations": 5.163}, "cations": {"Er": {"anions_around": 6.25, "median_bond_angstrom": 2.258}, "Ti": {"anions_around": 4.938, "median_bond_angstrom": 1.888}}, "largest_force_left_ev_angstrom": 0.04, "structure_from_learned_potential": {"lattice_angstrom": [[11.598, 0.0, 0.0], [0.0, 11.598, 0.0], [0.0, 0.0, 11.598]], "sites_fractional": [["O", 0.5333, 0.3407, 0.1205], ["O", 0.1189, 0.5217, 0.8511], ["O", 0.8509, 0.4917, 0.934], ["O", 0.3974, 0.5193, 0.182], ["O", 0.4638, 0.2257, 0.9007], ["O", 0.1225, 0.3068, 0.1945], ["Ti", 0.8688, 0.3052, 0.9668], ["Ti", 0.1196, 0.058, 0.34], ["Ti", 0.5741, 0.2322, 0.002], ["Ti", 0.9661, 0.0527, 0.0717], ["Ti", 0.162, 0.9406, 0.7611], ["Ti", 0.309, 0.8257, 0.4227], ["Ti", 0.5169, 0.7612, 0.5684], ["O", 0.6914, 0.4574, 0.7436], ["O", 0.2268, 0.4529, 0.0436], ["O", 0.8625, 0.2872, 0.8023], ["Ti", 0.8367, 0.302, 0.276], ["O", 0.9788, 0.6964, 0.8985], ["O", 0.9098, 0.4305, 0.5998], ["Ti", 0.2652, 0.4552, 0.8743], ["O", 0.1131, 0.1895, 0.4091], ["O", 0.7811, 0.9197, 0.8098], ["Ti", 0.4732, 0.0417, 0.5643], ["Er", 0.2223, 0.5972, 0.1899], ["O", 0.9852, 0.995, 0.4438], ["O", 0.3218, 0.5532, 0.7583], ["O", 0.6933, 0.339, 0.9511], ["O", 0.7396, 0.1997, 0.6416], ["O", 0.8457, 0.2761, 0.1252], ["Ti", 0.0088, 0.5406, 0.9513], ["Ti", 0.5649, 0.8132, 0.2927], ["Ti", 0.6705, 0.2077, 0.4937], ["O", 0.0212, 0.7573, 0.5185], ["Ti", 0.3691, 0.2853, 0.5078], ["O", 0.6383, 0.8653, 0.0218], ["O", 0.6672, 0.1044, 0.9594], ["O", 0.0242, 0.9683, 0.6917], ["O", 0.2088, 0.8729, 0.6359], ["Ti", 0.7006, 0.5006, 0.8981], ["O", 0.8221, 0.8152, 0.3778], ["O", 0.5415, 0.527, 0.3897], ["O", 0.6187, 0.0597, 0.5017], ["O", 0.4065, 0.8335, 0.3002], ["Ti", 0.7951, 0.3571, 0.6772], ["O", 0.3607, 0.7063, 0.5254], ["O", 0.7541, 0.4289, 0.2968], ["O", 0.1911, 0.5546, 0.5559], ["Er", 0.5933, 0.504, 0.2133], ["O", 0.3755, 0.1269, 0.4838], ["O", 0.2461, 0.067, 0.7948], ["Er", 0.8283, 0.9934, 0.3245], ["O", 0.5224, 0.1066, 0.1231], ["O", 0.9977, 0.0573, 0.2314], ["Ti", 0.0654, 0.9049, 0.5459], ["O", 0.9994, 0.9059, 0.0315], ["O", 0.2058, 0.7129, 0.3565], ["O", 0.718, 0.3757, 0.5214], ["O", 0.8077, 0.0207, 0.1319], ["O", 0.745, 0.5862, 0.4885], ["O", 0.016, 0.365, 0.9895], ["Ti", 0.6561, 0.0021, 0.09], ["O", 0.8979, 0.1418, 0.9532], ["O", 0.6204, 0.5524, 0.0283], ["O", 0.316, 0.2438, 0.092], ["O", 0.4227, 0.8986, 0.5266], ["O", 0.7682, 0.1823, 0.3631], ["Ti", 0.1249, 0.3397, 0.3404], ["Ti", 0.5797, 0.4817, 0.5222], ["Ti", 0.0689, 0.7712, 0.9951], ["Ti", 0.3573, 0.0968, 0.1345], ["O", 0.3422, 0.9809, 0.0284], ["O", 0.1876, 0.8314, 0.8871], ["Ti", 0.7208, 0.7938, 0.7555], ["Ti", 0.3144, 0.8343, 0.9909], ["O", 0.3145, 0.2703, 0.6599], ["Ti", 0.387, 0.4017, 0.0784], ["O", 0.8086, 0.7582, 0.6331], ["Ti", 0.3494, 0.1847, 0.7828], ["O", 0.2761, 0.3389, 0.3987], ["O", 0.5352, 0.286, 0.4749], ["O", 0.0602, 0.6235, 0.0796], ["Ti", 0.3439, 0.5657, 0.6102], ["O", 0.2352, 0.2991, 0.8786], ["O", 0.5822, 0.8366, 0.6897], ["Ti", 0.1095, 0.6196, 0.4448], ["O", 0.4406, 0.7408, 0.9726], ["O", 0.6377, 0.944, 0.2514], ["O", 0.5294, 0.6099, 0.6172], ["O", 0.104, 0.1356, 0.0349], ["O", 0.2229, 0.7693, 0.0945], ["O", 0.4649, 0.0976, 0.7089], ["O", 0.6816, 0.6779, 0.8707], ["Ti", 0.5895, 0.714, 0.0089], ["O", 0.9472, 0.59, 0.421], ["O", 0.4153, 0.4544, 0.9375], ["O", 0.1308, 0.5064, 0.3292], ["Ti", 0.8493, 0.4683, 0.4579], ["Ti", 0.8504, 0.715, 0.4863], ["Er", 0.7828, 0.1002, 0.8052], ["O", 0.1907, 0.9346, 0.4291], ["O", 0.259, 0.0638, 0.2475], ["O", 0.6008, 0.7726, 0.4384], ["O", 0.5928, 0.7031, 0.1822], ["O", 0.9536, 0.3543, 0.3688], ["O", 0.4218, 0.4373, 0.5641], ["Ti", 0.1546, 0.2801, 0.035]]}, "structure_after_r2scan": {"lattice_angstrom": [[11.41, 0.272, 0.139], [0.272, 11.593, 0.101], [0.139, 0.101, 11.647]], "sites_fractional": [["O", 0.5352, 0.338, 0.1161], ["O", 0.1167, 0.5337, 0.8554], ["O", 0.848, 0.5108, 0.9056], ["O", 0.3918, 0.518, 0.181], ["O", 0.4706, 0.2225, 0.892], ["O", 0.1255, 0.3136, 0.2011], ["Ti", 0.8707, 0.2901, 0.9633], ["Ti", 0.1204, 0.0629, 0.3462], ["Ti", 0.5803, 0.2301, 0.9946], ["Ti", 0.9635, 0.0661, 0.0867], ["Ti", 0.1459, 0.9581, 0.7754], ["Ti", 0.3045, 0.8261, 0.4066], ["Ti", 0.5087, 0.7573, 0.5509], ["O", 0.6841, 0.442, 0.7397], ["O", 0.222, 0.4562, 0.0454], ["O", 0.8788, 0.2783, 0.8004], ["Ti", 0.8458, 0.2941, 0.2693], ["O", 0.971, 0.7137, 0.9052], ["O", 0.9198, 0.427, 0.6101], ["Ti", 0.2654, 0.4589, 0.8765], ["O", 0.1097, 0.192, 0.4192], ["O", 0.747, 0.9292, 0.7987], ["Ti", 0.4846, 0.0213, 0.5731], ["Er", 0.2124, 0.5954, 0.1878], ["O", 0.9639, 0.0009, 0.4658], ["O", 0.3241, 0.5533, 0.7578], ["O", 0.7088, 0.3391, 0.9571], ["O", 0.7594, 0.1918, 0.6432], ["O", 0.8753, 0.2387, 0.1254], ["Ti", 0.9991, 0.5541, 0.9507], ["Ti", 0.5629, 0.8106, 0.2812], ["Ti", 0.6837, 0.1999, 0.4987], ["O", 0.0214, 0.762, 0.5252], ["Ti", 0.3785, 0.2815, 0.5132], ["O", 0.641, 0.8646, 0.0223], ["O", 0.6812, 0.1057, 0.9649], ["O", 0.9977, 0.983, 0.7121], ["O", 0.1969, 0.8987, 0.6477], ["Ti", 0.6975, 0.5083, 0.8853], ["O", 0.8272, 0.8108, 0.374], ["O", 0.5506, 0.5162, 0.3829], ["O", 0.6339, 0.0532, 0.5118], ["O", 0.4016, 0.8345, 0.2807], ["Ti", 0.8012, 0.3471, 0.6802], ["O", 0.3522, 0.709, 0.5171], ["O", 0.7518, 0.4142, 0.2577], ["O", 0.1929, 0.5529, 0.5589], ["Er", 0.5889, 0.5007, 0.2019], ["O", 0.3979, 0.1249, 0.4932], ["O", 0.2253, 0.0811, 0.8092], ["Er", 0.8229, 0.9905, 0.3299], ["O", 0.5225, 0.1063, 0.1198], ["O", 0.9948, 0.0563, 0.2489], ["Ti", 0.0521, 0.9096, 0.5563], ["O", 0.0019, 0.9156, 0.0473], ["O", 0.2033, 0.7136, 0.3472], ["O", 0.7351, 0.3684, 0.5163], ["O", 0.8091, 0.0175, 0.1414], ["O", 0.7484, 0.5809, 0.4899], ["O", 0.0055, 0.3728, 0.9923], ["Ti", 0.6604, 0.0015, 0.0893], ["O", 0.909, 0.1275, 0.9453], ["O", 0.6212, 0.5538, 0.0206], ["O", 0.317, 0.245, 0.0916], ["O", 0.4175, 0.8997, 0.5009], ["O", 0.773, 0.1797, 0.3614], ["Ti", 0.1311, 0.3405, 0.3466], ["Ti", 0.5865, 0.4733, 0.5164], ["Ti", 0.0626, 0.7777, 0.0037], ["Ti", 0.3575, 0.0985, 0.1376], ["O", 0.3371, 0.9847, 0.0347], ["O", 0.1823, 0.842, 0.893], ["Ti", 0.6976, 0.8043, 0.7438], ["Ti", 0.3079, 0.8403, 0.9955], ["O", 0.3182, 0.2674, 0.6638], ["Ti", 0.3856, 0.4007, 0.08], ["O", 0.7983, 0.7649, 0.6298], ["Ti", 0.3476, 0.1801, 0.7878], ["O", 0.2852, 0.3295, 0.3994], ["O", 0.5485, 0.287, 0.4839], ["O", 0.0493, 0.6277, 0.0838], ["Ti", 0.3466, 0.5663, 0.6096], ["O", 0.2339, 0.3051, 0.8835], ["O", 0.5619, 0.8495, 0.6644], ["Ti", 0.1145, 0.6231, 0.4473], ["O", 0.4383, 0.7477, 0.9698], ["O", 0.6362, 0.9417, 0.2521], ["O", 0.5271, 0.608, 0.6076], ["O", 0.1053, 0.1445, 0.0499], ["O", 0.2183, 0.766, 0.096], ["O", 0.4491, 0.0728, 0.7162], ["O", 0.6672, 0.6828, 0.8566], ["Ti", 0.5897, 0.718, 0.0051], ["O", 0.9546, 0.5907, 0.4308], ["O", 0.4162, 0.4541, 0.9387], ["O", 0.1372, 0.5062, 0.3353], ["Ti", 0.865, 0.4634, 0.4704], ["Ti", 0.8473, 0.7133, 0.487], ["Er", 0.8396, 0.0808, 0.7817], ["O", 0.1769, 0.9302, 0.4322], ["O", 0.2606, 0.0683, 0.2582], ["O", 0.6002, 0.7601, 0.4237], ["O", 0.5938, 0.6969, 0.1758], ["O", 0.9522, 0.3589, 0.3676], ["O", 0.424, 0.4357, 0.5629], ["Ti", 0.1499, 0.2884, 0.0387]]}, "run_times": ["r²SCAN and HSE06 on the channel's crystal in our DFT code (8 atoms): 26 s on 16 vCPUs (Intel Xeon).", "melt and quench of the insulator on the channel with PET-MAD, 10 runs (219 atoms): 946 to 1,199 s each on 16 vCPUs (AMD EPYC).", "r²SCAN relaxation of the stack in our DFT code, 10 runs (219 atoms): 177 to 319 s each on 16 vCPUs (AMD EPYC, Intel Xeon).", "melt, quench and vibrations of the glass with PET-MAD, on its energy's gradient, 6 runs (106 atoms): 4,370 to 4,742 s each on 4 vCPUs (AMD EPYC).", "r²SCAN relaxation of the glass in our DFT code, 6 runs (106 atoms): 229 to 633 s each on 16 vCPUs (AMD EPYC, Intel Xeon).", "levels of the glass in our DFT code, once with HSE06 and twice with dielectric-dependent PBE0, 6 runs (106 atoms): 311 to 690 s each on 16 vCPUs (AMD EPYC, Intel Xeon)."]}